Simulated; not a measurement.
{"formula": "Hf2Cd", "space_group": "I4/mmm", "property": "Bader charges", "method": {"name": "r²SCAN, with Bader's analysis of the density", "program": "our DFT code", "known_error": "In our tests on over 100 crystals, our DFT code's and VASP's mean charges of an element differed by 0.01 e in the median, and by about 0.3 e at most, in perchlorates, where our DFT code's match a calculation with all the electrons."}, "notes": ["A Bader charge is not an oxidation state: in a salt it's usually smaller, and in an alloy it also counts how the atoms share the space.", "Our own script averages the atoms' charges, and gives any maximum of the density on a bond between two like atoms of a non-metal or metalloid to those atoms.", "Electrons between the atoms, as in an electride, count as an atom's unless the density has a maximum there.", "The values leave out spin–orbit coupling."], "structure": {"cell": {"a": 3.065, "c": 13.796}, "sites": [["Hf", "4e", 0, 0, 0.3279], ["Cd", "2a", 0, 0, 0]], "relaxed_in": "r²SCAN", "starting_structure": "a calculated one from the Materials Project"}, "values": {"mean_charges_e": {"Hf": 0.48, "Cd": -0.77}, "mean_basin_volumes_Å3": {"Hf": 19.7, "Cd": 24.6}, "electrons_outside_the_atoms_per_formula_unit": 0.19}, "ground_state": {"method": "r²SCAN", "program": "our DFT code", "energy_above_hull_meV_per_atom": 0, "magnetic_order": "none"}, "notes_on_the_results": {"notes": ["The density has maxima away from the nuclei, whose 0.19 electrons per formula unit belong to no atom."]}, "run_times": {"this_property": ["Our DFT code, r²SCAN single point with Bader charges (3 atoms, 3,456 k-points): 26 s on 4 vCPUs (AMD EPYC)."]}}